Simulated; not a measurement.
{"formula": "K2PaCl4F2", "space_group": "C2/m", "property": "relaxed structure and formation energy", "method": {"name": "r²SCAN+rVV10", "program": "dft", "known_error": "On compounds of Pa to Cm in our tests, with or without rVV10, it missed over 50 measured formation enthalpies by 0.07 to 0.08 eV per atom and 147 volumes by 2.2% on average. Its competing phases and elements may have used any of our builds. Put on one zero, their energies agreed within 0.13 meV per atom in nine of ten, but about one magnetic run in fifty ended in another state."}, "notes": ["A learned potential took the relaxation's first steps, and DFT finished it. No distortion of lower symmetry was looked for, except any that an order of spins or orbitals brings, so the crystal may be unstable against one.", "The values with spin–orbit coupling rest on a further run, with no atom moved and the spins started along c. All the others leave it out. With Pa to Cm we haven't tested the coupling's effect on the formation energy against measurement, and it can differ much between functionals and between programs.", "The hull is built from a list of measured and predicted phases of these elements, in the same method. Most of those were relaxed by a learned potential and then loosely by DFT, which in a few left the potential's cell as it was.", "In our tests the cohesive energies of Th to Cm missed by up to 1 eV per atom.", "The formation energy is relative to bcc K, tetragonal Pa, Cl₂ molecules and F₂ molecules.", "Our list of phases has no other structure of this formula, so none was compared.", "Few compounds of Pa have been made, so a missing competing phase is likelier than usual.", "A partly filled 5f shell has several states in r²SCAN, and a calculation can end in one that is up to 0.1 eV per atom above the lowest, with another gap and another ranking of the magnetic orders.", "The moments on protactinium are the spins alone, without the orbital moment, which opposes the spin and is usually as large or larger. The real moments on protactinium, and their order, may be quite different, or they may vanish.", "Protactinium has no stable isotope, so this crystal is radioactive.", "With spin–orbit coupling a gap in r²SCAN+rVV10 is usually too narrow, so it needn't be nearer the real one than the gap without.", "r²SCAN+rVV10 can choose the wrong magnetic order, or give one to a crystal that really has none."], "caution": "Some of these results are doubtful; see the notes after them.", "values": {"formation_energy_eV_per_atom": -2.805, "energy_above_hull_meV_per_atom": 31, "cohesive_energy_eV_per_atom": 4.55, "band_gap_eV": 1.25, "gap_is_direct": true, "least_direct_gap_eV": 1.25, "density_g_per_cm3": 3.62, "volume_Å3_per_atom": 24.92, "magnetic_order": "ferromagnetic", "kind_of_order_is_decided_in_this_method": false, "net_moment_μB_per_formula_unit": 1.0, "formation_energy_with_spin_orbit_eV_per_atom": -2.804, "band_gap_with_spin_orbit_eV": 1.02, "dimensions_of_bonding": 3, "is_polar": false, "nearest_neighbours_Å": {"Pa–F": 2.11, "K–F": 2.68, "Pa–Cl": 2.69}, "neighbours": {"K": "1 F at 2.68 Å and 8 Cl (2 at 3.24, 4 at 3.33 and 2 at 3.54 Å)", "Pa": "2 F at 2.11 Å (180° apart) and 4 Cl at 2.69 Å [PaF₂Cl₄ octahedron, angles 86 to 94°]", "Cl": "1 Pa at 2.69 Å and 4 K (1 at 3.24, 2 at 3.33 and 1 at 3.54 Å)", "F": "1 Pa at 2.11 Å and 1 K at 2.68 Å"}, "lowest_mixture_of_other_formulas": [{"formula": "K2PaCl6", "space_group": "P2_1/c", "share_of_atoms": 0.556, "formation_energy_eV_per_atom": -2.341, "structure_is_from": "Alexandria"}, {"formula": "KPa2F9", "space_group": "Pnma", "share_of_atoms": 0.296, "formation_energy_eV_per_atom": -4.037, "structure_is_by_analogy": true}, {"formula": "KCl", "space_group": "Fm-3m", "share_of_atoms": 0.148, "formation_energy_eV_per_atom": -2.288, "structure_is_from": "the Materials Project"}], "energy_above_that_mixture_meV_per_atom": 31}, "structure": {"cell": {"a": 11.266, "b": 7.495, "c": 5.392, "beta": 99.83}, "sites": [["K", "4i", 0.3339, 0, 0.6827], ["Pa", "2a", 0, 0, 0], ["Cl", "8j", 0.1097, 0.2634, 0.7868], ["F", "4i", 0.146, 0, 0.3034]], "relaxed_in": "r²SCAN+rVV10", "before_relaxation": {"source": "a calculated one from the Alexandria database", "space_group": "C2/m", "cell": {"a": 11.701, "b": 7.67, "c": 5.558, "beta": 100.07}, "sites": [["K", "4i", 0.3286, 0, 0.6765], ["Pa", "2a", 0, 0, 0], ["Cl", "8j", 0.1064, 0.2584, 0.794], ["F", "4i", 0.1427, 0, 0.2959]]}}, "notes_on_the_results": {"notes": ["The lowest orders that were compared lie within 1 meV per magnetic atom of each other, so in this method the crystal would order only below about 10 K, if at all, unless other pairs of spins couple more strongly.", "The magnetic order is undecided, since the lowest states are too close to rank with confidence.", "The gap depends on the order: in r²SCAN+rVV10 and on the same k-points, another state, with opposed spins and no net moment, has a gap that is 0.06 eV wider.", "The band gap is direct, at the zone-boundary point k = (0.5, 0.5, 0). Both edges of the gap belong to the majority spin. r²SCAN puts the filled 5f levels of protactinium too high and the empty ones too low, so the real gap may be much wider than r²SCAN's, as it was by 1.5 to 2 eV in our tests of three dioxides. Here k is in the reciprocal axes of the conventional cell."]}, "run_times": {"relaxation_and_ground_state": ["The learned potential PET-MAD, first guess at the structure, which DFT may not use (9 atoms): 8 s on 4 vCPUs (AMD EPYC).", "r²SCAN+rVV10 single point, 9 runs: from 6 s (9 atoms, 30 k-points, light settings) to 30 s (18 atoms, 16 k-points, spin-polarised, light settings) on 4 vCPUs (Intel Xeon), summing to 1.9 min.", "r²SCAN+rVV10 single point, 5 runs (spin-polarised): from 10 s (9 atoms, 192 k-points) to 47 s (18 atoms, 126 k-points) on 16 vCPUs (Intel Xeon), summing to 1.9 min.", "r²SCAN+rVV10 relaxation (9 atoms, 48 k-points, spin-polarised, 6 steps): 9 s on 16 vCPUs (Intel Xeon).", "r²SCAN+rVV10 single point with band energies, 2 runs (9 atoms, 252 k-points, spin-polarised): 14 s (bands at 32 k-points) and 17 s (bands at 98 k-points) on 16 vCPUs (Intel Xeon).", "r²SCAN+rVV10 single point with band energies (9 atoms, 30 k-points, bands at 17 k-points, spin-polarised): 12 s on 4 vCPUs (Intel Xeon).", "r²SCAN+rVV10+SOC single point with band energies, 2 runs (9 atoms, 30 k-points): 14 s (bands at 17 k-points) and 14 s (with a search for the band edges over many further k-points) on 16 vCPUs (Intel Xeon).", "Together these used 58 vCPU-minutes."]}}